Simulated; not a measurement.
{"formula": "Gd2W2O9", "space_group": "Cmcm", "property": "orbital make-up of the electronic states", "method": {"name": "r²SCAN, with Löwdin's projections of the states", "program": "our DFT code", "known_error": "In our tests on 61 crystals, our DFT code and VASP agreed within 0.05 eV on a centre and 1 point on a share nine times in ten, but another choice of orbitals often changes a share by 10 to 60% of itself, and typically moves a centre by 0.1 eV, or by 0.3 for an early metal's d and 0.7 for a metal's p."}, "notes": ["Our DFT code projects the states on free atoms' orbitals, made orthogonal by Löwdin's method, and our own script averages over energy, so counts and shares are approximate.", "A shell's centre is the mean energy of the middle 80% of its filled states, over all its element's atoms, and its marks are the means around their 10% and 90% points. Its count includes its share of the bonds, so a formally empty shell has one too.", "What a shell has below the lowest energy that is counted, as in the 2s bands of N, O and F, is left out, so its count can be short.", "r²SCAN puts Gd's filled 4f states about 3 eV too high, and its empty ones too low.", "Energies are from the valence-band top, and states are counted down to −12 eV. A shell may have gaps between its marks, so its centre is a mean and needn't be a level. Weight in a distant band can pull a mark far out, and the centre too.", "The shares of the highest filled and the lowest empty state are means over any states that are degenerate with them. Those within 0.3 eV can differ, since a flatter band nearby can outweigh that state.", "The rest of the states lies in shells that aren't named, such as most elements' outer s, or in no orbital, as between the atoms. Most metals' empty p shells aren't projected on, so their neighbours' counts and shares take in part of that weight.", "The d shell of Gd is wide enough to take in part of the neighbours' states, so its weight in the filled states can be too high.", "These states are calculated without spin–orbit coupling, which would split Gd 4f and W 5d.", "The remaining notes are on the crystal's structure and ground state.", "The gap in r²SCAN is typically 20 to 30% too narrow, by our tests.", "With spin–orbit coupling a gap in r²SCAN is usually too narrow, so it needn't be nearer the real one than the gap without.", "r²SCAN can choose the wrong magnetic order, or give one to a crystal that really has none."], "caution": "The crystal's structure or ground state is in some doubt; see the notes after the results.", "structure": {"cell": {"a": 15.49, "b": 11.803, "c": 7.144}, "sites": [["Gd", "8e", 0.2738, 0, 0], ["Gd", "8g", 0.1426, 0.2308, 0.25], ["W", "4a", 0, 0, 0], ["W", "4c", 0, 0.4529, 0.25], ["W", "8g", 0.1227, 0.7718, 0.25], ["O", "4b", 0, 0.5, 0], ["O", "4c", 0, 0.0581, 0.25], ["O", "4c", 0, 0.302, 0.25], ["O", "4c", 0, 0.7316, 0.25], ["O", "8g", 0.1192, 0.4692, 0.25], ["O", "8g", 0.2124, 0.0795, 0.25], ["O", "8g", 0.2317, 0.8439, 0.25], ["O", "16h", 0.0861, 0.1084, 0.5604], ["O", "16h", 0.1476, 0.3173, 0.5496]], "relaxed_in": "r²SCAN", "starting_structure": "a calculated one from the Materials Project"}, "values": {"filled_shells": {"Gd 5d": {"electrons_per_atom": 1.1, "centre_eV": -2.58, "lower_mark_eV": -5.1, "upper_mark_eV": -0.6}, "Gd 4f": {"electrons_per_atom": 7.1, "centre_eV": -2.37, "lower_mark_eV": -2.7, "upper_mark_eV": -1.8}, "W 5d": {"electrons_per_atom": 3.0, "centre_eV": -4.66, "lower_mark_eV": -6.2, "upper_mark_eV": -2.6}, "O 2p": {"electrons_per_atom": 4.8, "centre_eV": -2.56, "lower_mark_eV": -5.4, "upper_mark_eV": -0.6}}, "shares_within_0.3_eV_of_the_valence_band_top_percent": {"O 2p": 88, "Gd 5d": 5, "Gd 4f": 5, "W 5d": 1, "the rest": 2}, "shares_within_0.3_eV_of_the_conduction_band_bottom_percent": {"W 5d": 67, "O 2p": 24, "Gd 5d": 4, "Gd 4f": 1, "the rest": 4}, "shares_of_the_highest_filled_state_percent": {"O 2p": 88, "Gd 4f": 5, "Gd 5d": 4, "W 5d": 1, "the rest": 2}, "shares_of_the_lowest_empty_state_percent": {"W 5d": 70, "O 2p": 20, "Gd 5d": 3, "Gd 4f": 1, "the rest": 7}}, "ground_state": {"method": "r²SCAN", "program": "our DFT code", "energy_above_hull_meV_per_atom": 58, "magnetic_order": "antiferromagnetic", "kind_of_order_is_decided_in_this_method": false}, "notes_on_the_results": {"notes": ["The remaining notes are on the crystal's structure and ground state.", "The crystal's relaxation began in space group C222_1 with 52 atoms in the primitive cell, and ended within 0.03 Å of the higher symmetry of space group Cmcm.", "Another structure of this formula, one from the Materials Project in space group P2_1/c, lies 58 meV per atom below the crystal.", "The magnetic order is undecided, since the lowest states are too close to rank with confidence.", "The ground state's band edges weren't searched for again with spin–orbit coupling, so its gap with that may be too wide."]}, "run_times": {"this_property": ["Our DFT code, r²SCAN single point with density of states (52 atoms, 36 k-points, 288-point k-mesh for the density of states, spin-polarised): 30 min on 16 vCPUs (Intel Xeon)."]}}